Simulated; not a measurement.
{"material": "amorphous Ti₀.₆La₀.₄O₁.₈ on 4H-SiC", "family": "amorphous insulators on GaN and silicon carbide", "design": {"channel": "4H-SiC", "host": "Ti", "guest": "La", "share": 0.4, "nitrogen": 0}, "what": "one periodic stack of amorphous Ti₀.₆La₀.₄O₁.₈ and 4H-SiC(0001), with two interfaces", "formula": "La14Ti21C120H24O75Si120", "method": "Quenched from the melt with the learned potential PET-MAD, and partly relaxed in r²SCAN with the channel's inner planes held. The barriers use this stack's line-up, HSE06 edges for the channel, and dielectric-dependent PBE0 edges for the vibrating glass. The channel is two mirrored halves, whose backs are capped with hydrogen and face each other across a gap.", "check_against_measurements": {"summary": "Barriers for holes were compared with 18 photoemission values from three groups, mostly of simple oxides on GaN. A change of insulator within one group's values was 0.63 eV off, against 1.03 eV for predicting no change, but among the metal oxides alone it was hardly better than predicting no change. Barriers for electrons failed the same check (1.6 eV off, no better than no change), and oxynitrides, the interface's own dipole and the other properties are unchecked.", "properties": {"barrier for holes": {"bar": "missed, with an error in a change of 0.63 eV, where 0.5 was allowed and predicting no change gives 1.03", "least_change_taken_as_resolved": "0.65 eV"}}, "failed": {"barrier for electrons": "an error in a change of 1.63 eV, against a bar of 0.50 and 1.60 for predicting no change"}}, "known_limit": "Against 12 measured cases on GaN and SiC, ten of this method's conduction edges were within about 0.8 eV, as often high as low. MgO's was about 3 eV too low, and that of an oxide of Al and Ti 1.5 eV too high. So a change in the barrier for electrons between insulators was no better than predicting none.", "caveats": ["By our own rule, a cell is partly crystallised if its cations' strongest Bragg peak is over half a perfect crystal's. Glassy ones have 0.15 to 0.4 of it, and some lie between.", "The hybrid's gaps of these glasses can miss those of real films by about 2 eV either way. Silica's is 9.9 eV against a measured 8.9 (Afanas'ev and Stesmans, 2000), and MgO's barriers on GaN are 2.3 eV for holes and 0.1 for electrons, against a measured 1.2 and 2.8 (Supardan and colleagues, 2019)."], "quench_ps": 13.8, "partly_crystallised": false, "strongest_bragg_peak_of_the_cations": 0.353, "barriers_ev": {"electrons": -0.755, "holes": 2.643}, "r2scan_gap_at_one_k_point_ev": 1.307, "largest_force_left_ev_angstrom": 0.095, "structure_from_learned_potential": {"lattice_angstrom": [[9.228, 5.328, 0.0], [-9.228, 5.328, 0.0], [0.0, 0.0, 45.089]], "sites_fractional": [["Si", 0.0005, 0.5051, 0.6084], ["Si", 0.1644, 0.833, 0.6079], ["Si", 0.0059, 0.0036, 0.6076], ["Si", 0.1699, 0.3354, 0.608], ["Si", 0.3313, 0.6669, 0.6099], ["Si", 0.3345, 0.1665, 0.6072], ["Si", 0.4949, 0.4946, 0.6074], ["Si", 0.6657, 0.835, 0.6078], ["Si", 0.5029, 0.0061, 0.6086], ["Si", 0.669, 0.3372, 0.6076], ["Si", 0.8307, 0.6723, 0.6075], ["Si", 0.8338, 0.1698, 0.607], ["C", 0.1674, 0.6679, 0.5942], ["C", 0.3336, 0.0001, 0.5941], ["C", 0.1701, 0.1704, 0.5934], ["C", 0.3326, 0.5023, 0.5939], ["C", 0.4984, 0.8355, 0.5951], ["C", 0.501, 0.3323, 0.5936], ["C", 0.6617, 0.666, 0.5939], ["C", 0.8351, 0.002, 0.5943], ["C", 0.6683, 0.1702, 0.5935], ["C", 0.8338, 0.5045, 0.5941], ["C", 0.9996, 0.835, 0.5935], ["C", 0.0021, 0.3366, 0.5948], ["Si", 0.167, 0.6668, 0.5523], ["Si", 0.3334, 0.9998, 0.5522], ["Si", 0.1674, 0.1674, 0.5518], ["Si", 0.333, 0.5007, 0.5522], ["Si", 0.4991, 0.8334, 0.5526], ["Si", 0.5002, 0.333, 0.5518], ["Si", 0.6655, 0.6664, 0.5521], ["Si", 0.8335, 0.0002, 0.5522], ["Si", 0.6666, 0.1671, 0.5518], ["Si", 0.8335, 0.5009, 0.5522], ["Si", 0.9999, 0.8335, 0.5519], ["Si", 0.0007, 0.3341, 0.5523], ["C", 0.1667, 0.5, 0.5381], ["C", 0.3333, 0.8333, 0.5381], ["C", 0.1667, 1.0, 0.5381], ["C", 0.3333, 0.3333, 0.5381], ["C", 0.5, 0.6667, 0.5381], ["C", 0.5, 0.1667, 0.5381], ["C", 0.6667, 0.5, 0.5381], ["C", 0.8333, 0.8333, 0.5381], ["C", 0.6667, 1.0, 0.5381], ["C", 0.8333, 0.3333, 0.5381], ["C", 0.0, 0.6667, 0.5381], ["C", 0.0, 0.1667, 0.5381], ["Si", 0.1667, 0.5, 0.4961], ["Si", 0.3333, 0.8333, 0.4961], ["Si", 0.1667, 1.0, 0.4961], ["Si", 0.3333, 0.3333, 0.4961], ["Si", 0.5, 0.6667, 0.4961], ["Si", 0.5, 0.1667, 0.4961], ["Si", 0.6667, 0.5, 0.4961], ["Si", 0.8333, 0.8333, 0.4961], ["Si", 0.6667, 1.0, 0.4961], ["Si", 0.8333, 0.3333, 0.4961], ["Si", 0.0, 0.6667, 0.4961], ["Si", 0.0, 0.1667, 0.4961], ["C", 0.1667, 0.6667, 0.4821], ["C", 0.3333, 0.0, 0.4821], ["C", 0.1667, 0.1667, 0.4821], ["C", 0.3333, 0.5, 0.4821], ["C", 0.5, 0.8333, 0.4821], ["C", 0.5, 0.3333, 0.4821], ["C", 0.6667, 0.6667, 0.4821], ["C", 0.8333, 0.0, 0.4821], ["C", 0.6667, 0.1667, 0.4821], ["C", 0.8333, 0.5, 0.4821], ["C", 0.0, 0.8333, 0.4821], ["C", 0.0, 0.3333, 0.4821], ["Si", 0.1667, 0.6667, 0.4402], ["Si", 0.3333, 0.0, 0.4402], ["Si", 0.1667, 0.1667, 0.4402], ["Si", 0.3333, 0.5, 0.4402], ["Si", 0.5, 0.8333, 0.4402], ["Si", 0.5, 0.3333, 0.4402], ["Si", 0.6667, 0.6667, 0.4402], ["Si", 0.8333, 0.0, 0.4402], ["Si", 0.6667, 0.1667, 0.4402], ["Si", 0.8333, 0.5, 0.4402], ["Si", 0.0, 0.8333, 0.4402], ["Si", 0.0, 0.3333, 0.4402], ["C", 1.0, 0.5, 0.4264], ["C", 0.1667, 0.8333, 0.4264], ["C", 0.0, 0.0, 0.4264], ["C", 0.1667, 0.3333, 0.4264], ["C", 0.3333, 0.6667, 0.4264], ["C", 0.3333, 0.1667, 0.4264], ["C", 0.5, 0.5, 0.4264], ["C", 0.6667, 0.8333, 0.4264], ["C", 0.5, 1.0, 0.4264], ["C", 0.6667, 0.3333, 0.4264], ["C", 0.8333, 0.6667, 0.4264], ["C", 0.8333, 0.1667, 0.4264], ["Si", 1.0, 0.5, 0.3844], ["Si", 0.1667, 0.8333, 0.3844], ["Si", 0.0, 0.0, 0.3844], ["Si", 0.1667, 0.3333, 0.3844], ["Si", 0.3333, 0.6667, 0.3844], ["Si", 0.3333, 0.1667, 0.3844], ["Si", 0.5, 0.5, 0.3844], ["Si", 0.6667, 0.8333, 0.3844], ["Si", 0.5, 1.0, 0.3844], ["Si", 0.6667, 0.3333, 0.3844], ["Si", 0.8333, 0.6667, 0.3844], ["Si", 0.8333, 0.1667, 0.3844], ["C", 0.1667, 0.6667, 0.3704], ["C", 0.3333, 0.0, 0.3704], ["C", 0.1667, 0.1667, 0.3704], ["C", 0.3333, 0.5, 0.3704], ["C", 0.5, 0.8333, 0.3704], ["C", 0.5, 0.3333, 0.3704], ["C", 0.6667, 0.6667, 0.3704], ["C", 0.8333, 0.0, 0.3704], ["C", 0.6667, 0.1667, 0.3704], ["C", 0.8333, 0.5, 0.3704], ["C", 0.0, 0.8333, 0.3704], ["C", 0.0, 0.3333, 0.3704], ["H", 0.1667, 0.6667, 0.3467], ["H", 0.3333, 0.0, 0.3467], ["H", 0.1667, 0.1667, 0.3467], ["H", 0.3333, 0.5, 0.3467], ["H", 0.5, 0.8333, 0.3467], ["H", 0.5, 0.3333, 0.3467], ["H", 0.6667, 0.6667, 0.3467], ["H", 0.8333, 0.0, 0.3467], ["H", 0.6667, 0.1667, 0.3467], ["H", 0.8333, 0.5, 0.3467], ["H", 0.0, 0.8333, 0.3467], ["H", 0.0, 0.3333, 0.3467], ["Si", 0.9946, 0.5012, 0.0002], ["Si", 0.1602, 0.8331, 0.9988], ["Si", 0.0019, 0.008, 0.0004], ["Si", 0.166, 0.3366, 0.0005], ["Si", 0.3304, 0.6653, 0.998], ["Si", 0.33, 0.1672, 0.0004], ["Si", 0.4976, 0.4973, 0.0017], ["Si", 0.6682, 0.8352, 0.9983], ["Si", 0.4978, 0.9995, 0.9975], ["Si", 0.6637, 0.3331, 0.0011], ["Si", 0.8292, 0.6671, 0.0016], ["Si", 0.8336, 0.1692, 0.9998], ["C", 0.1646, 0.6672, 0.0128], ["C", 0.3307, 0.9994, 0.0128], ["C", 0.1672, 0.1708, 0.0147], ["C", 0.3323, 0.5022, 0.0141], ["C", 0.4986, 0.833, 0.012], ["C", 0.4973, 0.3309, 0.0149], ["C", 0.6636, 0.6677, 0.0143], ["C", 0.8321, 0.0012, 0.0137], ["C", 0.6639, 0.1658, 0.0134], ["C", 0.8299, 0.5002, 0.0148], ["C", 0.9967, 0.8361, 0.0139], ["C", 0.9993, 0.3367, 0.0139], ["Si", 0.1667, 0.6668, 0.0552], ["Si", 0.3331, 0.9998, 0.0551], ["Si", 0.1669, 0.1674, 0.0561], ["Si", 0.333, 0.5008, 0.0558], ["Si", 0.4997, 0.8333, 0.0548], ["Si", 0.4994, 0.3325, 0.0563], ["Si", 0.6662, 0.6674, 0.056], ["Si", 0.8328, 0.9998, 0.0556], ["Si", 0.6658, 0.1659, 0.0554], ["Si", 0.8328, 0.4998, 0.0563], ["Si", 0.9997, 0.8341, 0.0557], ["Si", 1.0, 0.334, 0.0558], ["C", 0.1667, 0.5, 0.0697], ["C", 0.3333, 0.8333, 0.0697], ["C", 0.1667, 1.0, 0.0697], ["C", 0.3333, 0.3333, 0.0697], ["C", 0.5, 0.6667, 0.0697], ["C", 0.5, 0.1667, 0.0697], ["C", 0.6667, 0.5, 0.0697], ["C", 0.8333, 0.8333, 0.0697], ["C", 0.6667, 1.0, 0.0697], ["C", 0.8333, 0.3333, 0.0697], ["C", 0.0, 0.6667, 0.0697], ["C", 0.0, 0.1667, 0.0697], ["Si", 0.1667, 0.5, 0.1117], ["Si", 0.3333, 0.8333, 0.1117], ["Si", 0.1667, 1.0, 0.1117], ["Si", 0.3333, 0.3333, 0.1117], ["Si", 0.5, 0.6667, 0.1117], ["Si", 0.5, 0.1667, 0.1117], ["Si", 0.6667, 0.5, 0.1117], ["Si", 0.8333, 0.8333, 0.1117], ["Si", 0.6667, 1.0, 0.1117], ["Si", 0.8333, 0.3333, 0.1117], ["Si", 0.0, 0.6667, 0.1117], ["Si", 0.0, 0.1667, 0.1117], ["C", 0.1667, 0.6667, 0.1257], ["C", 0.3333, 0.0, 0.1257], ["C", 0.1667, 0.1667, 0.1257], ["C", 0.3333, 0.5, 0.1257], ["C", 0.5, 0.8333, 0.1257], ["C", 0.5, 0.3333, 0.1257], ["C", 0.6667, 0.6667, 0.1257], ["C", 0.8333, 0.0, 0.1257], ["C", 0.6667, 0.1667, 0.1257], ["C", 0.8333, 0.5, 0.1257], ["C", 0.0, 0.8333, 0.1257], ["C", 0.0, 0.3333, 0.1257], ["Si", 0.1667, 0.6667, 0.1675], ["Si", 0.3333, 0.0, 0.1675], ["Si", 0.1667, 0.1667, 0.1675], ["Si", 0.3333, 0.5, 0.1675], ["Si", 0.5, 0.8333, 0.1675], ["Si", 0.5, 0.3333, 0.1675], ["Si", 0.6667, 0.6667, 0.1675], ["Si", 0.8333, 0.0, 0.1675], ["Si", 0.6667, 0.1667, 0.1675], ["Si", 0.8333, 0.5, 0.1675], ["Si", 0.0, 0.8333, 0.1675], ["Si", 0.0, 0.3333, 0.1675], ["C", 1.0, 0.5, 0.1814], ["C", 0.1667, 0.8333, 0.1814], ["C", 0.0, 0.0, 0.1814], ["C", 0.1667, 0.3333, 0.1814], ["C", 0.3333, 0.6667, 0.1814], ["C", 0.3333, 0.1667, 0.1814], ["C", 0.5, 0.5, 0.1814], ["C", 0.6667, 0.8333, 0.1814], ["C", 0.5, 1.0, 0.1814], ["C", 0.6667, 0.3333, 0.1814], ["C", 0.8333, 0.6667, 0.1814], ["C", 0.8333, 0.1667, 0.1814], ["Si", 1.0, 0.5, 0.2234], ["Si", 0.1667, 0.8333, 0.2234], ["Si", 0.0, 0.0, 0.2234], ["Si", 0.1667, 0.3333, 0.2234], ["Si", 0.3333, 0.6667, 0.2234], ["Si", 0.3333, 0.1667, 0.2234], ["Si", 0.5, 0.5, 0.2234], ["Si", 0.6667, 0.8333, 0.2234], ["Si", 0.5, 1.0, 0.2234], ["Si", 0.6667, 0.3333, 0.2234], ["Si", 0.8333, 0.6667, 0.2234], ["Si", 0.8333, 0.1667, 0.2234], ["C", 0.1667, 0.6667, 0.2374], ["C", 0.3333, 0.0, 0.2374], ["C", 0.1667, 0.1667, 0.2374], ["C", 0.3333, 0.5, 0.2374], ["C", 0.5, 0.8333, 0.2374], ["C", 0.5, 0.3333, 0.2374], ["C", 0.6667, 0.6667, 0.2374], ["C", 0.8333, 0.0, 0.2374], ["C", 0.6667, 0.1667, 0.2374], ["C", 0.8333, 0.5, 0.2374], ["C", 0.0, 0.8333, 0.2374], ["C", 0.0, 0.3333, 0.2374], ["H", 0.1667, 0.6667, 0.2611], ["H", 0.3333, 0.0, 0.2611], ["H", 0.1667, 0.1667, 0.2611], ["H", 0.3333, 0.5, 0.2611], ["H", 0.5, 0.8333, 0.2611], ["H", 0.5, 0.3333, 0.2611], ["H", 0.6667, 0.6667, 0.2611], ["H", 0.8333, 0.0, 0.2611], ["H", 0.6667, 0.1667, 0.2611], ["H", 0.8333, 0.5, 0.2611], ["H", 0.0, 0.8333, 0.2611], ["H", 0.0, 0.3333, 0.2611], ["O", 0.1346, 0.8701, 0.8247], ["O", 0.0809, 0.3446, 0.8024], ["Ti", 0.2914, 0.2742, 0.6703], ["O", 0.3496, 0.3362, 0.9174], ["Ti", 0.388, 0.7326, 0.7459], ["O", 0.0515, 0.1834, 0.7619], ["O", 0.4966, 0.9986, 0.9613], ["O", 0.8819, 0.7012, 0.7237], ["O", 0.3112, 0.559, 0.7733], ["O", 0.9674, 0.95, 0.8559], ["Ti", 0.6035, 0.0993, 0.73], ["Ti", 0.1296, 0.1257, 0.7277], ["O", 0.9306, 0.6319, 0.7747], ["O", 0.0674, 0.2636, 0.9108], ["Ti", 0.7449, 0.4694, 0.8798], ["O", 0.6677, 0.0517, 0.695], ["O", 0.3573, 0.5801, 0.8888], ["Ti", 0.139, 0.5482, 0.7833], ["O", 0.8204, 0.6813, 0.6434], ["Ti", 0.4963, 0.6147, 0.7966], ["O", 0.8392, 0.1753, 0.9644], ["O", 0.5041, 0.184, 0.9153], ["La", 0.4106, 0.4242, 0.8633], ["O", 0.2984, 0.0419, 0.8714], ["O", 0.9383, 0.9937, 0.7228], ["O", 0.334, 0.1655, 0.6442], ["La", 0.8959, 0.8547, 0.9281], ["O", 0.5155, 0.0302, 0.6448], ["O", 0.7082, 0.6048, 0.865], ["La", 0.8821, 0.7174, 0.8269], ["O", 0.1513, 0.9406, 0.7432], ["La", 0.3291, 0.0054, 0.7838], ["Ti", 0.1686, 0.2029, 0.9361], ["O", 0.756, 0.0908, 0.7531], ["La", 0.8492, 0.5625, 0.6793], ["O", 0.1452, 0.8299, 0.9632], ["O", 0.0198, 0.0333, 0.9645], ["O", 0.4579, 0.0198, 0.8274], ["Ti", 0.4956, 0.3165, 0.9374], ["O", 0.427, 0.4005, 0.697], ["Ti", 0.9865, 0.1326, 0.8788], ["O", 0.3272, 0.6571, 0.6466], ["Ti", 0.1568, 0.0336, 0.8456], ["O", 0.2193, 0.7348, 0.765], ["O", 0.0001, 0.5113, 0.6446], ["Ti", 0.4773, 0.2983, 0.7261], ["O", 0.8236, 0.287, 0.8027], ["O", 0.1087, 0.6927, 0.7047], ["O", 0.2717, 0.1278, 0.7003], ["La", 0.1218, 0.5073, 0.9229], ["O", 0.328, 0.176, 0.9632], ["O", 0.213, 0.1255, 0.8064], ["O", 0.312, 0.2553, 0.7529], ["Ti", 0.0616, 0.7475, 0.739], ["La", 0.515, 0.6506, 0.6762], ["La", 0.3327, 0.7578, 0.8566], ["O", 0.5529, 0.2044, 0.7003], ["O", 0.6771, 0.8304, 0.9618], ["La", 0.294, 0.943, 0.9249], ["O", 0.4955, 0.483, 0.9659], ["O", 0.8267, 0.1741, 0.6439], ["O", 0.3773, 0.4164, 0.8094], ["Ti", 0.7013, 0.2076, 0.6692], ["O", 0.1807, 0.3352, 0.645], ["O", 0.914, 0.6473, 0.9112], ["Ti", 0.7612, 0.9061, 0.7459], ["O", 0.4392, 0.9254, 0.7343], ["Ti", 0.7707, 0.6247, 0.7591], ["O", 0.8224, 0.6594, 0.9652], ["Ti", 0.9473, 0.3811, 0.8326], ["O", 0.6607, 0.3418, 0.9643], ["O", 0.5557, 0.7797, 0.7674], ["O", 0.1207, 0.5768, 0.8222], ["O", 0.9231, 0.2454, 0.8595], ["La", 0.8591, 0.0034, 0.6748], ["O", 0.2121, 0.7252, 0.8988], ["O", 0.0072, 0.4265, 0.7535], ["O", 0.8234, 0.3794, 0.9109], ["La", 0.3187, 0.9479, 0.6785], ["O", 0.3424, 0.6342, 0.7128], ["La", 0.1174, 0.4705, 0.683], ["O", 0.3252, 0.6513, 0.9612], ["O", 0.828, 0.823, 0.7708], ["O", 0.5845, 0.3127, 0.8624], ["O", 0.6798, 0.3407, 0.6444], ["O", 0.0212, 0.015, 0.6432], ["Ti", 0.2224, 0.2787, 0.7883], ["O", 0.5291, 0.1885, 0.7552], ["O", 0.1765, 0.2167, 0.8585], ["O", 0.124, 0.2467, 0.6984], ["Ti", 0.8261, 0.5151, 0.9396], ["O", 0.656, 0.588, 0.7943], ["O", 0.1629, 0.8322, 0.6438], ["Ti", 0.9233, 0.254, 0.7719], ["O", 0.1686, 0.3396, 0.9642], ["O", 0.6666, 0.8371, 0.6441], ["La", 0.7022, 0.121, 0.9251], ["O", 0.1158, 0.0435, 0.9124], ["O", 0.975, 0.5043, 0.9636], ["La", 0.502, 0.6399, 0.9318], ["O", 0.8808, 0.4972, 0.85], ["O", 0.51, 0.974, 0.8847], ["O", 0.4905, 0.682, 0.831], ["O", 0.8275, 0.0041, 0.9005], ["O", 0.6328, 0.4674, 0.7363], ["O", 0.6743, 0.8026, 0.7141], ["Ti", 0.4879, 0.1067, 0.8632], ["O", 0.6404, 0.4843, 0.9179], ["O", 0.848, 0.3431, 0.6919], ["O", 0.4743, 0.4683, 0.6432]]}, "structure_after_r2scan": {"lattice_angstrom": [[9.228, 5.328, 0.0], [-9.228, 5.328, 0.0], [0.0, 0.0, 45.089]], "sites_fractional": [["Si", 0.0018, 0.5035, 0.6082], ["Si", 0.1643, 0.831, 0.6079], ["Si", 0.0058, 0.0012, 0.6072], ["Si", 0.1704, 0.3331, 0.6078], ["Si", 0.3326, 0.6654, 0.6098], ["Si", 0.3344, 0.1643, 0.6067], ["Si", 0.4944, 0.4919, 0.607], ["Si", 0.6664, 0.8339, 0.6075], ["Si", 0.5031, 0.0039, 0.6084], ["Si", 0.6695, 0.3352, 0.6076], ["Si", 0.8299, 0.6698, 0.6077], ["Si", 0.8342, 0.1677, 0.6068], ["C", 0.1683, 0.6668, 0.5942], ["C", 0.3335, 0.9981, 0.5941], ["C", 0.1701, 0.1684, 0.5933], ["C", 0.3327, 0.5004, 0.5938], ["C", 0.4991, 0.8342, 0.5951], ["C", 0.5016, 0.3305, 0.5935], ["C", 0.6615, 0.6642, 0.594], ["C", 0.8355, 0.0007, 0.5942], ["C", 0.6686, 0.1685, 0.5935], ["C", 0.8344, 0.5029, 0.5944], ["C", 0.9993, 0.8325, 0.5935], ["C", 0.0025, 0.3347, 0.5948], ["Si", 0.1672, 0.6666, 0.5523], ["Si", 0.3333, 0.9994, 0.5521], ["Si", 0.1674, 0.1671, 0.5517], ["Si", 0.333, 0.5004, 0.5521], ["Si", 0.4992, 0.8331, 0.5526], ["Si", 0.5004, 0.3327, 0.5517], ["Si", 0.6653, 0.666, 0.5521], ["Si", 0.8336, 0.9999, 0.5521], ["Si", 0.6667, 0.1668, 0.5518], ["Si", 0.8336, 0.5007, 0.5522], ["Si", 0.9998, 0.8329, 0.552], ["Si", 0.0008, 0.3338, 0.5523], ["C", 0.1667, 0.5, 0.5381], ["C", 0.3333, 0.8333, 0.5381], ["C", 0.1667, 1.0, 0.5381], ["C", 0.3333, 0.3333, 0.5381], ["C", 0.5, 0.6667, 0.5381], ["C", 0.5, 0.1667, 0.5381], ["C", 0.6667, 0.5, 0.5381], ["C", 0.8333, 0.8333, 0.5381], ["C", 0.6667, 1.0, 0.5381], ["C", 0.8333, 0.3333, 0.5381], ["C", 0.0, 0.6667, 0.5381], ["C", 0.0, 0.1667, 0.5381], ["Si", 0.1667, 0.5, 0.4961], ["Si", 0.3333, 0.8333, 0.4961], ["Si", 0.1667, 1.0, 0.4961], ["Si", 0.3333, 0.3333, 0.4961], ["Si", 0.5, 0.6667, 0.4961], ["Si", 0.5, 0.1667, 0.4961], ["Si", 0.6667, 0.5, 0.4961], ["Si", 0.8333, 0.8333, 0.4961], ["Si", 0.6667, 1.0, 0.4961], ["Si", 0.8333, 0.3333, 0.4961], ["Si", 0.0, 0.6667, 0.4961], ["Si", 0.0, 0.1667, 0.4961], ["C", 0.1667, 0.6667, 0.4821], ["C", 0.3333, 0.0, 0.4821], ["C", 0.1667, 0.1667, 0.4821], ["C", 0.3333, 0.5, 0.4821], ["C", 0.5, 0.8333, 0.4821], ["C", 0.5, 0.3333, 0.4821], ["C", 0.6667, 0.6667, 0.4821], ["C", 0.8333, 0.0, 0.4821], ["C", 0.6667, 0.1667, 0.4821], ["C", 0.8333, 0.5, 0.4821], ["C", 0.0, 0.8333, 0.4821], ["C", 0.0, 0.3333, 0.4821], ["Si", 0.1667, 0.6667, 0.4402], ["Si", 0.3333, 0.0, 0.4402], ["Si", 0.1667, 0.1667, 0.4402], ["Si", 0.3333, 0.5, 0.4402], ["Si", 0.5, 0.8333, 0.4402], ["Si", 0.5, 0.3333, 0.4402], ["Si", 0.6667, 0.6667, 0.4402], ["Si", 0.8333, 0.0, 0.4402], ["Si", 0.6667, 0.1667, 0.4402], ["Si", 0.8333, 0.5, 0.4402], ["Si", 0.0, 0.8333, 0.4402], ["Si", 0.0, 0.3333, 0.4402], ["C", 1.0, 0.5, 0.4264], ["C", 0.1667, 0.8333, 0.4264], ["C", 0.0, 0.0, 0.4264], ["C", 0.1667, 0.3333, 0.4264], ["C", 0.3333, 0.6667, 0.4264], ["C", 0.3333, 0.1667, 0.4264], ["C", 0.5, 0.5, 0.4264], ["C", 0.6667, 0.8333, 0.4264], ["C", 0.5, 1.0, 0.4264], ["C", 0.6667, 0.3333, 0.4264], ["C", 0.8333, 0.6667, 0.4264], ["C", 0.8333, 0.1667, 0.4264], ["Si", 1.0, 0.5, 0.3844], ["Si", 0.1667, 0.8333, 0.3844], ["Si", 0.0, 0.0, 0.3844], ["Si", 0.1667, 0.3333, 0.3844], ["Si", 0.3333, 0.6667, 0.3844], ["Si", 0.3333, 0.1667, 0.3844], ["Si", 0.5, 0.5, 0.3844], ["Si", 0.6667, 0.8333, 0.3844], ["Si", 0.5, 1.0, 0.3844], ["Si", 0.6667, 0.3333, 0.3844], ["Si", 0.8333, 0.6667, 0.3844], ["Si", 0.8333, 0.1667, 0.3844], ["C", 0.1667, 0.6667, 0.3704], ["C", 0.3333, 0.0, 0.3704], ["C", 0.1667, 0.1667, 0.3704], ["C", 0.3333, 0.5, 0.3704], ["C", 0.5, 0.8333, 0.3704], ["C", 0.5, 0.3333, 0.3704], ["C", 0.6667, 0.6667, 0.3704], ["C", 0.8333, 0.0, 0.3704], ["C", 0.6667, 0.1667, 0.3704], ["C", 0.8333, 0.5, 0.3704], ["C", 0.0, 0.8333, 0.3704], ["C", 0.0, 0.3333, 0.3704], ["H", 0.1667, 0.6667, 0.3467], ["H", 0.3333, 0.0, 0.3467], ["H", 0.1667, 0.1667, 0.3467], ["H", 0.3333, 0.5, 0.3467], ["H", 0.5, 0.8333, 0.3467], ["H", 0.5, 0.3333, 0.3467], ["H", 0.6667, 0.6667, 0.3467], ["H", 0.8333, 0.0, 0.3467], ["H", 0.6667, 0.1667, 0.3467], ["H", 0.8333, 0.5, 0.3467], ["H", 0.0, 0.8333, 0.3467], ["H", 0.0, 0.3333, 0.3467], ["Si", 0.9958, 0.4999, 0.0006], ["Si", 0.1608, 0.8321, 0.9989], ["Si", 0.0025, 0.0063, 0.0006], ["Si", 0.1671, 0.3355, 0.0005], ["Si", 0.331, 0.6641, 0.9984], ["Si", 0.3311, 0.1653, 0.0007], ["Si", 0.4987, 0.4957, 0.0015], ["Si", 0.669, 0.8336, 0.9983], ["Si", 0.4993, 0.9977, 0.9979], ["Si", 0.6647, 0.3313, 0.0014], ["Si", 0.8299, 0.6649, 0.0018], ["Si", 0.835, 0.1683, 0.0001], ["C", 0.1653, 0.6666, 0.0128], ["C", 0.3317, 0.9979, 0.0127], ["C", 0.1681, 0.1696, 0.0147], ["C", 0.3334, 0.5008, 0.014], ["C", 0.4996, 0.8316, 0.0121], ["C", 0.4982, 0.3297, 0.0148], ["C", 0.6644, 0.6662, 0.0141], ["C", 0.8329, 0.0001, 0.0136], ["C", 0.6651, 0.1646, 0.0135], ["C", 0.8308, 0.4988, 0.0149], ["C", 0.9972, 0.8347, 0.0138], ["C", 0.0006, 0.3357, 0.014], ["Si", 0.1668, 0.6667, 0.0553], ["Si", 0.3332, 0.9994, 0.0552], ["Si", 0.167, 0.1672, 0.0562], ["Si", 0.3332, 0.5004, 0.0558], ["Si", 0.5, 0.8329, 0.0549], ["Si", 0.4994, 0.3322, 0.0563], ["Si", 0.6661, 0.6671, 0.0559], ["Si", 0.8328, 0.9995, 0.0556], ["Si", 0.6659, 0.1657, 0.0555], ["Si", 0.8329, 0.4995, 0.0564], ["Si", 0.9995, 0.8338, 0.0558], ["Si", 0.0002, 0.3339, 0.0558], ["C", 0.1667, 0.5, 0.0697], ["C", 0.3333, 0.8333, 0.0697], ["C", 0.1667, 1.0, 0.0697], ["C", 0.3333, 0.3333, 0.0697], ["C", 0.5, 0.6667, 0.0697], ["C", 0.5, 0.1667, 0.0697], ["C", 0.6667, 0.5, 0.0697], ["C", 0.8333, 0.8333, 0.0697], ["C", 0.6667, 1.0, 0.0697], ["C", 0.8333, 0.3333, 0.0697], ["C", 0.0, 0.6667, 0.0697], ["C", 0.0, 0.1667, 0.0697], ["Si", 0.1667, 0.5, 0.1117], ["Si", 0.3333, 0.8333, 0.1117], ["Si", 0.1667, 1.0, 0.1117], ["Si", 0.3333, 0.3333, 0.1117], ["Si", 0.5, 0.6667, 0.1117], ["Si", 0.5, 0.1667, 0.1117], ["Si", 0.6667, 0.5, 0.1117], ["Si", 0.8333, 0.8333, 0.1117], ["Si", 0.6667, 1.0, 0.1117], ["Si", 0.8333, 0.3333, 0.1117], ["Si", 0.0, 0.6667, 0.1117], ["Si", 0.0, 0.1667, 0.1117], ["C", 0.1667, 0.6667, 0.1257], ["C", 0.3333, 0.0, 0.1257], ["C", 0.1667, 0.1667, 0.1257], ["C", 0.3333, 0.5, 0.1257], ["C", 0.5, 0.8333, 0.1257], ["C", 0.5, 0.3333, 0.1257], ["C", 0.6667, 0.6667, 0.1257], ["C", 0.8333, 0.0, 0.1257], ["C", 0.6667, 0.1667, 0.1257], ["C", 0.8333, 0.5, 0.1257], ["C", 0.0, 0.8333, 0.1257], ["C", 0.0, 0.3333, 0.1257], ["Si", 0.1667, 0.6667, 0.1675], ["Si", 0.3333, 0.0, 0.1675], ["Si", 0.1667, 0.1667, 0.1675], ["Si", 0.3333, 0.5, 0.1675], ["Si", 0.5, 0.8333, 0.1675], ["Si", 0.5, 0.3333, 0.1675], ["Si", 0.6667, 0.6667, 0.1675], ["Si", 0.8333, 0.0, 0.1675], ["Si", 0.6667, 0.1667, 0.1675], ["Si", 0.8333, 0.5, 0.1675], ["Si", 0.0, 0.8333, 0.1675], ["Si", 0.0, 0.3333, 0.1675], ["C", 1.0, 0.5, 0.1814], ["C", 0.1667, 0.8333, 0.1814], ["C", 0.0, 0.0, 0.1814], ["C", 0.1667, 0.3333, 0.1814], ["C", 0.3333, 0.6667, 0.1814], ["C", 0.3333, 0.1667, 0.1814], ["C", 0.5, 0.5, 0.1814], ["C", 0.6667, 0.8333, 0.1814], ["C", 0.5, 1.0, 0.1814], ["C", 0.6667, 0.3333, 0.1814], ["C", 0.8333, 0.6667, 0.1814], ["C", 0.8333, 0.1667, 0.1814], ["Si", 1.0, 0.5, 0.2234], ["Si", 0.1667, 0.8333, 0.2234], ["Si", 0.0, 0.0, 0.2234], ["Si", 0.1667, 0.3333, 0.2234], ["Si", 0.3333, 0.6667, 0.2234], ["Si", 0.3333, 0.1667, 0.2234], ["Si", 0.5, 0.5, 0.2234], ["Si", 0.6667, 0.8333, 0.2234], ["Si", 0.5, 1.0, 0.2234], ["Si", 0.6667, 0.3333, 0.2234], ["Si", 0.8333, 0.6667, 0.2234], ["Si", 0.8333, 0.1667, 0.2234], ["C", 0.1667, 0.6667, 0.2374], ["C", 0.3333, 0.0, 0.2374], ["C", 0.1667, 0.1667, 0.2374], ["C", 0.3333, 0.5, 0.2374], ["C", 0.5, 0.8333, 0.2374], ["C", 0.5, 0.3333, 0.2374], ["C", 0.6667, 0.6667, 0.2374], ["C", 0.8333, 0.0, 0.2374], ["C", 0.6667, 0.1667, 0.2374], ["C", 0.8333, 0.5, 0.2374], ["C", 0.0, 0.8333, 0.2374], ["C", 0.0, 0.3333, 0.2374], ["H", 0.1667, 0.6667, 0.2611], ["H", 0.3333, 0.0, 0.2611], ["H", 0.1667, 0.1667, 0.2611], ["H", 0.3333, 0.5, 0.2611], ["H", 0.5, 0.8333, 0.2611], ["H", 0.5, 0.3333, 0.2611], ["H", 0.6667, 0.6667, 0.2611], ["H", 0.8333, 0.0, 0.2611], ["H", 0.6667, 0.1667, 0.2611], ["H", 0.8333, 0.5, 0.2611], ["H", 0.0, 0.8333, 0.2611], ["H", 0.0, 0.3333, 0.2611], ["O", 0.1448, 0.8592, 0.8236], ["O", 0.0895, 0.3287, 0.803], ["Ti", 0.3026, 0.2746, 0.6697], ["O", 0.3517, 0.3263, 0.9174], ["Ti", 0.397, 0.717, 0.7457], ["O", 0.0598, 0.1664, 0.7627], ["O", 0.5004, 0.995, 0.9615], ["O", 0.8912, 0.6906, 0.724], ["O", 0.3185, 0.5461, 0.7735], ["O", 0.9772, 0.9339, 0.8559], ["Ti", 0.612, 0.0869, 0.7302], ["Ti", 0.1409, 0.1205, 0.7272], ["O", 0.9429, 0.6169, 0.7745], ["O", 0.0712, 0.2548, 0.9114], ["Ti", 0.7557, 0.4543, 0.8795], ["O", 0.6766, 0.0464, 0.6948], ["O", 0.3713, 0.5698, 0.8877], ["Ti", 0.1467, 0.5363, 0.7833], ["O", 0.8151, 0.6751, 0.6438], ["Ti", 0.5068, 0.6024, 0.7966], ["O", 0.8443, 0.1758, 0.9647], ["O", 0.5061, 0.1743, 0.9158], ["La", 0.4251, 0.4138, 0.8639], ["O", 0.3026, 0.0206, 0.872], ["O", 0.9511, 0.9853, 0.7217], ["O", 0.3346, 0.1612, 0.6437], ["La", 0.9014, 0.8469, 0.9291], ["O", 0.5153, 0.0258, 0.6448], ["O", 0.7149, 0.5853, 0.8635], ["La", 0.8928, 0.7037, 0.827], ["O", 0.1638, 0.9301, 0.7427], ["La", 0.3376, 0.9912, 0.7838], ["Ti", 0.1726, 0.1955, 0.9374], ["O", 0.767, 0.0773, 0.7527], ["La", 0.8567, 0.5599, 0.6784], ["O", 0.1444, 0.8303, 0.9631], ["O", 0.0225, 0.0312, 0.9644], ["O", 0.4632, 0.0006, 0.8283], ["Ti", 0.4983, 0.3093, 0.9376], ["O", 0.4447, 0.3955, 0.6966], ["Ti", 0.9996, 0.1177, 0.8805], ["O", 0.3321, 0.6558, 0.6466], ["Ti", 0.1659, 0.0202, 0.8456], ["O", 0.2293, 0.7218, 0.7648], ["O", 0.004, 0.5089, 0.6445], ["Ti", 0.4845, 0.2873, 0.7258], ["O", 0.8332, 0.2707, 0.8032], ["O", 0.1179, 0.6843, 0.7043], ["O", 0.2827, 0.1253, 0.7001], ["La", 0.1144, 0.4919, 0.924], ["O", 0.3291, 0.1711, 0.9633], ["O", 0.2266, 0.1151, 0.8066], ["O", 0.3214, 0.2498, 0.7528], ["Ti", 0.0715, 0.7367, 0.7389], ["La", 0.5225, 0.6475, 0.675], ["La", 0.3421, 0.7424, 0.8573], ["O", 0.5562, 0.1905, 0.7004], ["O", 0.6785, 0.8281, 0.9615], ["La", 0.301, 0.9316, 0.9258], ["O", 0.4984, 0.4793, 0.9656], ["O", 0.8286, 0.1702, 0.6438], ["O", 0.3882, 0.4054, 0.8096], ["Ti", 0.703, 0.2028, 0.6692], ["O", 0.1819, 0.33, 0.6451], ["O", 0.9178, 0.6396, 0.9112], ["Ti", 0.7747, 0.8929, 0.7448], ["O", 0.452, 0.9103, 0.7344], ["Ti", 0.7815, 0.6097, 0.7592], ["O", 0.8231, 0.653, 0.9652], ["Ti", 0.959, 0.364, 0.8329], ["O", 0.6621, 0.3374, 0.9645], ["O", 0.5657, 0.7602, 0.7661], ["O", 0.1322, 0.5623, 0.8225], ["O", 0.9377, 0.232, 0.8598], ["La", 0.8637, 0.9995, 0.6745], ["O", 0.2244, 0.7122, 0.9001], ["O", 0.0171, 0.41, 0.7538], ["O", 0.8317, 0.3711, 0.9115], ["La", 0.3204, 0.9391, 0.6782], ["O", 0.3488, 0.6194, 0.7125], ["La", 0.1207, 0.4624, 0.6822], ["O", 0.3251, 0.6503, 0.9615], ["O", 0.8394, 0.81, 0.7701], ["O", 0.596, 0.2938, 0.8626], ["O", 0.6814, 0.3368, 0.6445], ["O", 0.022, 0.0105, 0.6428], ["Ti", 0.2321, 0.2668, 0.7887], ["O", 0.5332, 0.1727, 0.7549], ["O", 0.1887, 0.2028, 0.8587], ["O", 0.1368, 0.2456, 0.6989], ["Ti", 0.8252, 0.5085, 0.9399], ["O", 0.6688, 0.5788, 0.7946], ["O", 0.1617, 0.8285, 0.6439], ["Ti", 0.9328, 0.2384, 0.7726], ["O", 0.1715, 0.3377, 0.964], ["O", 0.6688, 0.8368, 0.6439], ["La", 0.7079, 0.1133, 0.9259], ["O", 0.116, 0.0382, 0.9117], ["O", 0.9765, 0.5012, 0.9639], ["La", 0.4982, 0.636, 0.9326], ["O", 0.8943, 0.4828, 0.8506], ["O", 0.518, 0.9605, 0.8862], ["O", 0.5023, 0.6753, 0.8303], ["O", 0.833, 0.992, 0.9002], ["O", 0.6437, 0.453, 0.7369], ["O", 0.6887, 0.793, 0.7124], ["Ti", 0.4939, 0.0887, 0.8637], ["O", 0.6441, 0.4727, 0.9169], ["O", 0.8518, 0.3394, 0.6915], ["O", 0.471, 0.4612, 0.6429]]}, "definitions": "The barrier for holes is the channel's valence edge less the insulator's, and that for electrons is the insulator's conduction edge less the channel's. By our own rule, the glass's valence edge passes over one filled level for every 20 anions, which in oxides usually puts it 0.2 to 0.7 eV under the highest, and with nitrogen can put it further. Its conduction edge passes over up to as many empty levels that are spread over fewer than ten atoms.", "run_times": ["r²SCAN and HSE06 on the channel's crystal (8 atoms): 8 s on 16 vCPUs (Intel Xeon).", "melt, quench and vibrations of the glass with PET-MAD, 6 runs (98 atoms): 758 to 932 s each on 4 vCPUs (Intel Xeon).", "r²SCAN relaxation of the glass in the DFT code, 6 runs (98 atoms): 260 to 879 s each on 16 vCPUs (AMD EPYC, Intel Xeon).", "levels of the glass in the DFT code, once with HSE06 and twice with dielectric-dependent PBE0, 6 runs (98 atoms): 252 to 942 s each on 16 vCPUs (AMD EPYC, Intel Xeon).", "melt and quench of the insulator on the channel with PET-MAD, 10 runs (278 atoms): 784 to 2,990 s each on 16 vCPUs (AMD EPYC, Intel Xeon).", "r²SCAN relaxation of the stack in the DFT code, 10 runs (374 atoms): 285 to 459 s each on 16 vCPUs (Intel Xeon)."]}